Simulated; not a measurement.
{"series": "recombinative desorption, as the reaction changes (crystal: Al₀.₅Ga₀.₅N; face: (0001); cover of the other sites: H; site: two neighbouring top atoms)", "what_changes": "the reaction", "about": "These values are gathered from the members' own records, and the series may have further members that aren't given here. A pair of members is compared in the methods that have both. The methods disagree on it if two put it in opposite orders, each by more than any stated margin, and it's otherwise too close to tell if one is within that margin. Signs are counted likewise. A percentage is null where the mean size is within the margin. Agreement between methods doesn't show that they're right.", "quantities": [{"quantity": "the barrier from the lowest earlier minimum on the surface to the saddle, in eV", "methods_and_checks": ["Plane-wave PAW DFT on slabs in VASP 6.6.1, with no zero-point terms. A learned potential proposed the structures, r²SCAN+rVV10 converged them, and any other method is a single point on those. This sort of step missed our check against measurements. Against 6 measured barriers to the desorption of H₂ from Si, Ge and diamond, and of HCl and HBr from Ge, with zero-point terms added and the lowest of our mechanisms for each, r²SCAN+rVV10 was off by 0.33 eV on average (15% of their mean size), and too high in 4. On the same structures the error was 0.34 eV (15%) in HSE06-D3(BJ), 0.43 eV (19%) in rev-vdW-DF2, 0.49 eV (21%) in RPBE. Of 8 differences over 0.3 eV between those cases, r²SCAN+rVV10 had the right sign in 8, and was off by 0.63 eV (39%) on average. Most of the references rest on desorption peaks with an assumed prefactor, and are uncertain by about 15%. The largest misses, on diamond, are each for one mechanism. These checks, and any counts of repeated searches, are from calculations in our DFT code, another code. On our DFT code's structures for 81 cases, VASP's barriers and energies differed from that code's by a mean 0.016 eV in r²SCAN+rVV10 (1.4% of their mean size), by 0.009 eV or less in HSE06-D3(BJ) and RPBE (under 1%), and by 0.031 eV in rev-vdW-DF2 (3%). In the 38 quickest of 64 cases that were repeated whole, r²SCAN+rVV10's values differed by a median 0.013 eV (1%). But three of those searches ended with another path or site, and had values up to fourfold, or 1.5 eV, apart. RPBE has no dispersion term, so can put a state that dispersion binds, as it does a large adsorbed molecule, far too high. The methods' agreement is therefore also counted without it."], "members": [{"member": "CH₃* + H* → CH₄(g), at two neighbouring top atoms (Ga–CH₃ and Ga–H), with one top atom in four uncovered", "r²SCAN+rVV10": 2.41, "HSE06-D3(BJ)": 2.53, "rev-vdW-DF2": 2.22, "RPBE": 2.23}, {"member": "H* + H* → H₂(g), at two neighbouring top atoms (Ga–H and Ga–H), with one top atom in four uncovered", "r²SCAN+rVV10": 2.53, "HSE06-D3(BJ)": 2.67, "rev-vdW-DF2": 2.42, "RPBE": 2.31}, {"member": "NH₂* + H* → NH₃(g), at two neighbouring top atoms (Ga–NH₂ and Ga–H), with one top atom in four uncovered", "note": "Its own record lists a doubt. ", "r²SCAN+rVV10": 1.87, "HSE06-D3(BJ)": 1.92, "rev-vdW-DF2": 1.7, "RPBE": 1.65}], "agreement": {"margin": 0.03, "all methods but RPBE": {"on_each_member's_sign": {"agree": 3, "disagree": 0}, "on_each_pair's_order": {"agree": 3, "disagree": 0}}, "all methods": {"on_each_member's_sign": {"agree": 3, "disagree": 0}, "on_each_pair's_order": {"agree": 3, "disagree": 0}}, "HSE06-D3(BJ) against r²SCAN+rVV10": {"on_each_member's_sign": {"agree": 3, "disagree": 0}, "on_each_pair's_order": {"agree": 3, "disagree": 0}, "mean_difference": 0.103, "mean_absolute_difference_as_percent_of_the_mean_size": 4.6, "mean_absolute_difference_in_changes_between_members_as_percent_of_their_mean_size": 13.6}, "rev-vdW-DF2 against r²SCAN+rVV10": {"on_each_member's_sign": {"agree": 3, "disagree": 0}, "on_each_pair's_order": {"agree": 3, "disagree": 0}, "mean_difference": -0.157, "mean_absolute_difference_as_percent_of_the_mean_size": 6.9, "mean_absolute_difference_in_changes_between_members_as_percent_of_their_mean_size": 12.1}, "RPBE against r²SCAN+rVV10": {"on_each_member's_sign": {"agree": 3, "disagree": 0}, "on_each_pair's_order": {"agree": 3, "disagree": 0}, "mean_difference": -0.207, "mean_absolute_difference_as_percent_of_the_mean_size": 9.1, "mean_absolute_difference_in_changes_between_members_as_percent_of_their_mean_size": 6.1}}}, {"quantity": "the largest rise on the whole way from the reactants to the products, any desorption included, in eV", "methods_and_checks": ["Plane-wave PAW DFT on slabs in VASP 6.6.1, with no zero-point terms. A learned potential proposed the structures, r²SCAN+rVV10 converged them, and any other method is a single point on those. This sort of step missed our check against measurements. Against 6 measured barriers to the desorption of H₂ from Si, Ge and diamond, and of HCl and HBr from Ge, with zero-point terms added and the lowest of our mechanisms for each, r²SCAN+rVV10 was off by 0.33 eV on average (15% of their mean size), and too high in 4. On the same structures the error was 0.34 eV (15%) in HSE06-D3(BJ), 0.43 eV (19%) in rev-vdW-DF2, 0.49 eV (21%) in RPBE. Of 8 differences over 0.3 eV between those cases, r²SCAN+rVV10 had the right sign in 8, and was off by 0.63 eV (39%) on average. Most of the references rest on desorption peaks with an assumed prefactor, and are uncertain by about 15%. The largest misses, on diamond, are each for one mechanism. These checks, and any counts of repeated searches, are from calculations in our DFT code, another code. On our DFT code's structures for 81 cases, VASP's barriers and energies differed from that code's by a mean 0.016 eV in r²SCAN+rVV10 (1.4% of their mean size), by 0.009 eV or less in HSE06-D3(BJ) and RPBE (under 1%), and by 0.031 eV in rev-vdW-DF2 (3%). In the 38 quickest of 64 cases that were repeated whole, r²SCAN+rVV10's values differed by a median 0.013 eV (1%). But three of those searches ended with another path or site, and had values up to fourfold, or 1.5 eV, apart. RPBE has no dispersion term, so can put a state that dispersion binds, as it does a large adsorbed molecule, far too high. The methods' agreement is therefore also counted without it."], "members": [{"member": "CH₃* + H* → CH₄(g), at two neighbouring top atoms (Ga–CH₃ and Ga–H), with one top atom in four uncovered", "r²SCAN+rVV10": 2.41, "HSE06-D3(BJ)": 2.53, "rev-vdW-DF2": 2.22, "RPBE": 2.23}, {"member": "H* + H* → H₂(g), at two neighbouring top atoms (Ga–H and Ga–H), with one top atom in four uncovered", "r²SCAN+rVV10": 2.53, "HSE06-D3(BJ)": 2.67, "rev-vdW-DF2": 2.42, "RPBE": 2.31}, {"member": "NH₂* + H* → NH₃(g), at two neighbouring top atoms (Ga–NH₂ and Ga–H), with one top atom in four uncovered", "note": "Its own record lists a doubt. ", "r²SCAN+rVV10": 3.21, "HSE06-D3(BJ)": 3.29, "rev-vdW-DF2": 3.04, "RPBE": 2.39}], "agreement": {"margin": 0.03, "all methods but RPBE": {"on_each_member's_sign": {"agree": 3, "disagree": 0}, "on_each_pair's_order": {"agree": 3, "disagree": 0}}, "all methods": {"on_each_member's_sign": {"agree": 3, "disagree": 0}, "on_each_pair's_order": {"agree": 3, "disagree": 0}}, "HSE06-D3(BJ) against r²SCAN+rVV10": {"on_each_member's_sign": {"agree": 3, "disagree": 0}, "on_each_pair's_order": {"agree": 3, "disagree": 0}, "mean_difference": 0.113, "mean_absolute_difference_as_percent_of_the_mean_size": 4.2, "mean_absolute_difference_in_changes_between_members_as_percent_of_their_mean_size": 7.5}, "rev-vdW-DF2 against r²SCAN+rVV10": {"on_each_member's_sign": {"agree": 3, "disagree": 0}, "on_each_pair's_order": {"agree": 3, "disagree": 0}, "mean_difference": -0.157, "mean_absolute_difference_as_percent_of_the_mean_size": 5.8, "mean_absolute_difference_in_changes_between_members_as_percent_of_their_mean_size": 10.0}, "RPBE against r²SCAN+rVV10": {"on_each_member's_sign": {"agree": 3, "disagree": 0}, "on_each_pair's_order": {"agree": 3, "disagree": 0}, "mean_difference": -0.407, "mean_absolute_difference_as_percent_of_the_mean_size": 15.0, "mean_absolute_difference_in_changes_between_members_as_percent_of_their_mean_size": 80.0}}}, {"quantity": "the reaction energy, in eV"}]}